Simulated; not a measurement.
{"title": "AsH₂C(CH₃)₃(g) → AsHC(CH₃)₃* + H*, at a threefold atom at the trench's edge and the dimer atom that it bears (bare Ga and bare As) on GaAs(001)-β2(2×4)", "sort": "dissociative adsorption", "process": "epitaxy on GaAs from the vapour, or its doping, pretreatment or contamination", "equation": "AsH₂C(CH₃)₃(g) → AsHC(CH₃)₃* + H*", "surface": "GaAs(001)-β2(2×4): two As dimers on top and one in a trench. It is clean. The site is a threefold atom at the trench's edge and the dimer atom that it bears (Ga and As), which are bare. In the equation, * marks a group on the surface.", "molecules": ["tert-butylarsine"], "series": [{"series": "dissociative adsorption, as the reaction changes (crystal: GaAs; face: (001)-β2(2×4); cover of the other sites: none; at a threefold atom at the trench's edge and the dimer atom that it bears (bare Ga and bare As))", "what_changes": "the reaction", "here": "AsH₂C(CH₃)₃(g) → AsHC(CH₃)₃* + H*"}, {"series": "dissociative adsorption, as the site changes (reaction: AsH₂C(CH₃)₃(g) → AsHC(CH₃)₃* + H*; crystal: GaAs; face: (001)-β2(2×4); cover of the other sites: none)", "what_changes": "the site", "here": "at a threefold atom at the trench's edge and the dimer atom that it bears (bare Ga and bare As)"}, {"series": "dissociative adsorption, as the crystal changes (reaction: AsH₂C(CH₃)₃(g) → AsHC(CH₃)₃* + H*; face: (001)-β2(2×4); cover of the other sites: none; site: a threefold atom at the trench's edge and the dimer atom that it bears)", "what_changes": "the crystal", "here": "GaAs, at a threefold atom at the trench's edge and the dimer atom that it bears (bare Ga and bare As)"}], "method": {"slab": "The slab has 7 atomic layers, and was built at the bulk's r²SCAN+rVV10 lattice constants. Its lowest two layers are held, as is the underside's ending of H on three dangling bonds in four. The top's reconstruction and cover were chosen, and weren't tested against others. For this record DFT relaxed all but the 56 held atoms of the slab's 124 (Ga₄₄As₅₆H₂₄), in a periodic cell of 15.97 by 15.97 Å at 90° (2.55 nm²) that is 25 Å high.", "dft": "Plane-wave PAW DFT in our DFT code, with a cutoff of 510 eV (around which the plane waves fade out), the single k-point (0.25, 0.25), Gaussian smearing of 0.02 eV and a dipole correction. Each gas is one molecule in a box, at the same cutoff. Structures were converged on r²SCAN+rVV10's own forces, to 0.03 eV/Å unless a doubt says otherwise, by our optimiser, in which a learned potential only chooses the next point. Each energy is then a single point with a search for lower electronic states, magnetic ones included. The values in HSE06-D3(BJ), rev-vdW-DF2, RPBE and ωB97M-V are such single points on r²SCAN+rVV10's structures, and not those methods' own minima or saddles. RPBE has no dispersion term, so can put a state that dispersion binds, as it does a large adsorbed molecule, far too high.", "search": "Paths were searched with the potential PET-MAD (PET-MAD-S 1.6, learned from r²SCAN without spin), with D3(BJ) added. From 2 choices of reacting atoms it relaxed 112 poses with the bonds half made, tried to climb from 16 of them to saddles, and drove the bonds from 10 other starts, and found 25 paths, repeats included. The choices were of these sorts: AsHC(CH₃)₃ goes to the Ga atom and H to the As atom; AsHC(CH₃)₃ goes to the As atom and H to the Ga atom. 3 of the lowest paths were then tried in DFT. The record gives one that runs downhill from the gas if there is one, and otherwise the lowest, preferring those without side reactions. Each saddle has a negative curvature in DFT, and was followed down on both sides. A lower path, or another reaction altogether, may exist. Any barrier between the gas and the path's start wasn't searched for in DFT.", "zero_point_terms": "They are harmonic, from the vibrations of 10 atoms at and around the reacting bonds, with all the others held. Each is for r²SCAN+rVV10's own states, and needn't suit a method whose value is between others. None is given for a value whose free molecule isn't wholly among those atoms.", "warnings": "The optimiser's points go through the program's interface for dynamics, which can warn of a trajectory's energy whenever the search jumps to an unrelated structure. A real change of electronic state at a given structure shows against its single point, and is then listed as a doubt."}, "known_errors": ["This sort of step missed our check against measurements. Against 3 measured activation energies of hydrides' and HCl's sticking on Si(001) and Ge(001), with zero-point terms added and the lowest of our mechanisms for each, r²SCAN+rVV10 was off by 0.33 eV on average (98% of their mean size), and too low in each. On the same structures the error was 0.26 eV (77%) in HSE06-D3(BJ), 0.21 eV (62%) in rev-vdW-DF2, 0.19 eV (57%) in RPBE. An apparent activation energy of sticking is only a rough measure of the saddle's energy from the gas.", "In 94 random steps of this kind, a second search with two to four times the tries found a path more than 0.1 eV lower, or one with no barrier, in 6, where barriers averaged 1.0 eV. Six slower ones hadn't ended, and neither search can find a mechanism that wasn't among its routes.", "On our structures, mostly of non-metals, VASP's single points repeated 133 of r²SCAN+rVV10's barriers to 0.008 eV on average (1% of their mean size), and 159 reaction energies to 0.012 eV (1%). A finer k-mesh moved such values by under 0.01 eV on average (under 1%), and by 0.17 eV at most.", "Energies are electronic ones, extrapolated to no smearing, with no zero-point, thermal or entropy terms and no spin–orbit coupling. They hold for this slab and coverage, and the slab's size wasn't varied for this case."], "reacting_bonds": {"site_and_mechanism": "AsHC(CH₃)₃ goes to the Ga atom and H to the As atom", "bonds_to_form": ["As125–Ga14", "H139–As4"], "bonds_to_break": ["As125–H139"]}, "outcome": "One saddle was found on the path.", "values": [{"quantity": "barrier", "definition": "The energy of the saddle less that of the adsorbed complex. The path itself starts 0.18 eV above the latter, and no barrier between those two was calculated.", "eV": {"r²SCAN+rVV10": 1.08, "HSE06-D3(BJ)": 1.17, "rev-vdW-DF2": 1.02, "RPBE": 0.92, "ωB97M-V": 1.45}, "agreement": "The slab's 4 methods with dispersion span 0.43 eV, or 40% of r²SCAN+rVV10's value.", "zero_point_term_to_add_eV": {"r²SCAN+rVV10": -0.1}}, {"quantity": "saddle's energy from the gas", "definition": "The energy of the saddle less that of the reactants apart. It's negative where the saddle lies below the gas's level.", "eV": {"r²SCAN+rVV10": -0.08, "HSE06-D3(BJ)": -0.27, "rev-vdW-DF2": 0.08, "RPBE": 0.82, "ωB97M-V": 0.23}, "agreement": "The slab's 4 methods with dispersion disagree on the sign, and span 0.50 eV. RPBE, without dispersion, has the opposite sign to r²SCAN+rVV10."}, {"quantity": "reverse barrier", "definition": "The energy of the saddle less that of the path's end.", "eV": {"r²SCAN+rVV10": 0.82, "HSE06-D3(BJ)": 0.91, "rev-vdW-DF2": 0.78, "RPBE": 0.63, "ωB97M-V": 1.23}, "agreement": "The slab's 4 methods with dispersion span 0.45 eV, or 55% of r²SCAN+rVV10's value.", "zero_point_term_to_add_eV": {"r²SCAN+rVV10": -0.08}}, {"quantity": "adsorption energy", "definition": "The energy of the adsorbed complex less that of the reactants apart. It's negative where the gas binds, before it reacts. Only places near the reacting sites were searched.", "eV": {"r²SCAN+rVV10": -1.16, "HSE06-D3(BJ)": -1.44, "rev-vdW-DF2": -0.94, "RPBE": -0.1, "ωB97M-V": -1.21}, "agreement": "The slab's 4 methods with dispersion agree on the sign, and span 0.50 eV, or 43% of r²SCAN+rVV10's value. RPBE, without dispersion, has the same sign as r²SCAN+rVV10."}, {"quantity": "reaction energy", "definition": "The energy of the path's end less that of the reactants apart. It's negative where the step releases energy. The product is the minimum in which this path ends, and may not be the lowest.", "eV": {"r²SCAN+rVV10": -0.9, "HSE06-D3(BJ)": -1.17, "rev-vdW-DF2": -0.7, "RPBE": 0.19, "ωB97M-V": -1.0}, "agreement": "The slab's 4 methods with dispersion agree on the sign, and span 0.47 eV, or 52% of r²SCAN+rVV10's value. RPBE, without dispersion, has the opposite sign to r²SCAN+rVV10."}, {"quantity": "reaction energy to the lowest product found", "definition": "The same equation's energy, to the lowest product of a separate search over sites and conformers, which a learned potential proposed and DFT relaxed. No path to that product was calculated. This case's series take this value. Its route or site, before it relaxed: AsHC(CH₃)₃ goes to the Ga atom and H to the As atom. In it As4 is bonded to H139, As6, Ga14 and Ga13; Ga14 is bonded to As125, As31, As4 and As27; As125 is bonded to H140, C126 and Ga14; H139 is bonded to As4.", "eV": {"r²SCAN+rVV10": -1.13, "HSE06-D3(BJ)": -1.4, "rev-vdW-DF2": -0.91, "RPBE": -0.07, "ωB97M-V": -1.25}, "agreement": "The slab's 4 methods with dispersion agree on the sign, and span 0.49 eV, or 43% of r²SCAN+rVV10's value. RPBE, without dispersion, has the same sign as r²SCAN+rVV10."}], "rate_constants": {"about": "log₁₀ of rates in s⁻¹ over one saddle at one site, by harmonic transition-state theory. Each takes its method's energies, and r²SCAN+rVV10's quantum vibrations of the atoms that the zero-point terms cover, with those under 50 cm⁻¹ raised to that. The spread is that of the methods with dispersion. It isn't the whole error, since tunnelling, other paths, anharmonic motion and the other atoms' entropy are left out. None is given where a barrier is too low for the theory, or from a molecule that the method binds by under 3kT. They haven't been checked against measurements, and aren't rates of growth or etching.", "tables": [{"of": "From the adsorbed complex over the saddle. The molecule can desorb instead, so this doesn't rank gases by how readily they react.", "rates": [{"celsius": 400, "log10_per_second": {"r²SCAN+rVV10": 5.3, "HSE06-D3(BJ)": 4.6, "rev-vdW-DF2": 5.8, "RPBE": null, "ωB97M-V": 2.6}, "spread_in_decades": 3.2}, {"celsius": 550, "log10_per_second": {"r²SCAN+rVV10": 6.7, "HSE06-D3(BJ)": 6.2, "rev-vdW-DF2": 7.1, "RPBE": null, "ωB97M-V": 4.5}, "spread_in_decades": 2.6}, {"celsius": 700, "log10_per_second": {"r²SCAN+rVV10": 7.7, "HSE06-D3(BJ)": 7.2, "rev-vdW-DF2": 8.0, "RPBE": null, "ωB97M-V": 5.8}, "spread_in_decades": 2.2}]}, {"of": "Backwards from the path's end over the saddle.", "rates": [{"celsius": 400, "log10_per_second": {"r²SCAN+rVV10": 7.2, "HSE06-D3(BJ)": 6.5, "rev-vdW-DF2": 7.5, "RPBE": 8.6, "ωB97M-V": 4.1}, "spread_in_decades": 3.4}, {"celsius": 550, "log10_per_second": {"r²SCAN+rVV10": 8.2, "HSE06-D3(BJ)": 7.7, "rev-vdW-DF2": 8.5, "RPBE": 9.4, "ωB97M-V": 5.7}, "spread_in_decades": 2.8}, {"celsius": 700, "log10_per_second": {"r²SCAN+rVV10": 9.0, "HSE06-D3(BJ)": 8.5, "rev-vdW-DF2": 9.2, "RPBE": 10.0, "ωB97M-V": 6.8}, "spread_in_decades": 2.4}]}]}, "states": {"about": "All of these are r²SCAN+rVV10's, unless a key names another method. An atom's number is its place in the cell, and a bonded neighbour is any atom within about 1.3 times the sum of the covalent radii, which at a saddle can be a mere contact. Energies count from the surface before the step, with any arriving gas far away. An imaginary wavenumber is from DFT's curvature along a direction that the optimiser's model gave, so its size is a lower limit. Stiff vibrations are the harmonic ones above 1300 cm⁻¹, of the atoms around the reacting bonds alone. Bader's charges are left out where their basins were doubtful, and on a slab with covalent bonds between like atoms, where their signs can mislead. Löwdin's are on another scale, and are too positive by the electrons that their orbitals miss, as their mean shows. A slab's gap and edges are those of the whole thin slab at its k-points, surface states and underside included, so they aren't the material's own. Those points omit Γ, so they can overstate even the slab's gap, and serve only to compare states. Where a molecule has no bound empty level, its LUMO is a state of its box. The dipole is the whole cell's, and is positive where its positive end is on top.", "in_order": [{"state": "the surface before the step", "is": "a minimum", "bonded_neighbours_Å": {"As4": "Ga14 2.39, Ga13 2.52, As6 2.51", "Ga14": "As4 2.39, As31 2.41, As27 2.46"}, "loewdin_charges_e": {"As4": -0.03, "Ga14": 0.23, "mean of all atoms": 0.03}, "gap_eV": {"r²SCAN+rVV10": 1.57, "HSE06-D3(BJ)": 2.01}, "band_edges_from_the_vacuum_eV": {"r²SCAN+rVV10": {"highest_filled": -5.35, "lowest_empty": -3.77}, "HSE06-D3(BJ)": {"highest_filled": -5.56, "lowest_empty": -3.55}}, "dipole_e_Å": -0.84}, {"state": "the arriving gas", "is": "a molecule of AsC₄H₁₁", "lengths_Å": {"As125–H139": 1.52}, "stiff_vibrations_per_cm": [2159, 2173], "bonded_neighbours_Å": {"As125": "H140 1.52, H139 1.52, C126 2.01", "H139": "As125 1.52"}, "loewdin_charges_e": {"As125": 0.2, "H139": 0.0, "mean of all atoms": 0.03}, "homo_lumo_gap_eV": {"r²SCAN+rVV10": 5.76, "HSE06-D3(BJ)": 5.99}}, {"state": "the adsorbed complex", "is": "a minimum off the path, the lowest that was found with the gas whole, which may lie at another site", "energy_eV": -1.16, "lengths_Å": {"As125–H139": 1.51, "As125–Ga14": 2.56, "As125–As27": 3.77}, "stiff_vibrations_per_cm": [2204, 2238], "bonded_neighbours_Å": {"Ga14": "As4 2.43, As31 2.44, As27 2.50, As125 2.56", "As27": "Ga11 2.45, Ga43 2.46, Ga14 2.50, Ga44 2.57", "As125": "H139 1.51, H140 1.51, C126 1.99, Ga14 2.56", "H139": "As125 1.51"}, "loewdin_charges_e": {"Ga14": 0.06, "As27": -0.06, "As125": 0.47, "H139": 0.04, "mean of all atoms": 0.03}, "gap_eV": {"r²SCAN+rVV10": 1.6, "HSE06-D3(BJ)": 2.03}, "dipole_e_Å": -0.35}, {"state": "the path's start", "is": "a minimum", "energy_eV": -0.98, "lengths_Å": {"As125–Ga14": 2.65, "H139–As4": 3.29, "As125–H139": 1.51}}, {"state": "the saddle", "is": "a saddle", "energy_eV": -0.08, "lengths_Å": {"As125–Ga14": 2.47, "H139–As4": 1.83, "As125–H139": 1.81}, "angles_deg": {"H139–As125–Ga14": 77, "As125–H139–As4": 123}, "imaginary_wavenumber_per_cm": 702, "stiff_vibrations_per_cm": [2192], "bonded_neighbours_Å": {"As4": "H139 1.83, Ga14 2.48, Ga13 2.52, As6 2.49", "Ga14": "As31 2.42, As125 2.47, As27 2.48, As4 2.48", "As125": "H140 1.51, H139 1.81, C126 2.03, Ga14 2.47", "H139": "As125 1.81, As4 1.83"}, "loewdin_charges_e": {"As4": -0.02, "Ga14": 0.06, "As125": 0.24, "H139": 0.06, "mean of all atoms": 0.03}, "gap_eV": {"r²SCAN+rVV10": 1.57, "HSE06-D3(BJ)": 2.01}, "dipole_e_Å": -0.46}, {"state": "the path's end", "is": "a minimum", "energy_eV": -0.9, "lengths_Å": {"As125–Ga14": 2.45, "H139–As4": 1.51, "As125–H139": 3.66}, "stiff_vibrations_per_cm": [2131, 2192], "bonded_neighbours_Å": {"As4": "H139 1.51, Ga13 2.48, Ga14 2.52, As6 2.49", "Ga14": "As125 2.45, As31 2.47, As4 2.52, As27 2.52", "As125": "H140 1.52, C126 2.02, Ga14 2.45", "H139": "As4 1.51"}, "loewdin_charges_e": {"As4": 0.16, "Ga14": 0.07, "As125": 0.11, "H139": 0.05, "mean of all atoms": 0.03}, "gap_eV": {"r²SCAN+rVV10": 1.55, "HSE06-D3(BJ)": 1.98}, "dipole_e_Å": -0.59}]}, "structures": {"about": "Positions in Å of the reacting groups and the atoms that hold them, with the vacuum along +z. The slab is periodic in its plane, so two bonded atoms may be printed a cell apart. The minima and saddles are r²SCAN+rVV10's.", "the path's start": "As4 8.00 6.71 15.60; As6 8.02 9.22 15.62; Ga13 6.08 6.20 14.11; Ga14 9.74 6.15 13.99; As27 10.09 4.00 12.79; As31 10.13 7.98 12.43; As125 11.73 6.56 15.70; C126 13.42 5.72 16.37; C127 14.53 5.98 15.36; H128 15.44 5.45 15.69; H129 14.28 5.60 14.37; H130 14.76 7.04 15.28; C131 13.76 6.35 17.71; H132 14.69 5.92 18.08; H133 13.91 7.43 17.63; H134 12.98 6.16 18.46; C135 13.13 4.23 16.52; H136 14.03 3.73 16.90; H137 12.32 4.04 17.22; H138 12.89 3.76 15.56; H139 10.97 6.62 17.00; H140 12.13 8.01 15.64", "the saddle": "As4 7.97 6.80 15.43; As6 8.02 9.28 15.61; Ga13 5.94 6.16 14.09; Ga14 9.88 6.14 13.99; As27 10.08 3.99 12.76; As31 10.16 7.98 12.44; As125 11.00 6.12 16.19; C126 12.81 5.34 16.68; C127 13.84 5.94 15.73; H128 14.82 5.50 15.95; H129 13.60 5.72 14.69; H130 13.92 7.02 15.85; C131 13.10 5.70 18.13; H132 14.07 5.28 18.41; H133 13.16 6.78 18.27; H134 12.35 5.30 18.81; C135 12.68 3.83 16.50; H136 13.64 3.36 16.74; H137 11.92 3.41 17.15; H138 12.44 3.57 15.46; H139 9.25 6.27 16.64; H140 11.30 7.60 16.32", "the path's end": "As4 7.99 6.83 15.19; As6 8.00 9.28 15.59; Ga13 5.89 6.17 14.03; Ga14 10.20 6.15 14.17; As27 10.12 4.02 12.82; As31 10.14 7.94 12.47; As125 11.57 6.78 16.11; C126 13.17 5.56 16.25; C127 14.19 5.84 15.15; H128 15.03 5.13 15.24; H129 13.75 5.72 14.16; H130 14.58 6.85 15.23; C131 13.79 5.87 17.61; H132 14.67 5.23 17.77; H133 14.11 6.91 17.68; H134 13.09 5.67 18.43; C135 12.67 4.12 16.22; H136 13.50 3.43 16.41; H137 11.91 3.94 16.98; H138 12.26 3.86 15.24; H139 7.97 6.39 16.63; H140 12.27 7.87 15.32"}, "run_times": ["relaxations with the learned potential PET-MAD and D3(BJ) (124 atoms): 31 s on 8 vCPUs (AMD EPYC).", "search for the step's paths with the learned potential PET-MAD and D3(BJ) (140 atoms): 2,440 s on 16 vCPUs (AMD EPYC).", "r²SCAN+rVV10 relaxation in our DFT code, with the learned potential PET-MAD choosing the steps, 7 runs (124 to 140 atoms): 70 to 1,773 s each on 16 vCPUs (AMD EPYC, Intel Xeon).", "r²SCAN+rVV10 single point in our DFT code, with a search for lower electronic states, 10 runs (124 to 140 atoms): 188 to 904 s each on 16 vCPUs (AMD EPYC, Intel Xeon).", "r²SCAN+rVV10 relaxation of a molecule in our DFT code, with the learned potential PET-MAD choosing the steps (16 atoms): 36 s on 8 vCPUs (AMD EPYC).", "r²SCAN+rVV10 single point of a molecule in our DFT code, with a search for lower electronic states (16 atoms): 24 s on 8 vCPUs (AMD EPYC).", "r²SCAN+rVV10 search for saddles and their ends in our DFT code, with the learned potential PET-MAD choosing the steps (140 atoms): 1,641 s on 16 vCPUs (AMD EPYC).", "search for the lowest product with the learned potential PET-MAD and D3(BJ) (140 atoms): 434 s on 16 vCPUs (Intel Xeon).", "rev-vdW-DF2 single point in our DFT code, with a search for lower electronic states, 2 runs (124 to 140 atoms): 120 to 165 s each on 16 vCPUs (AMD EPYC).", "RPBE single point in our DFT code, with a search for lower electronic states, 2 runs (124 to 140 atoms): 113 to 144 s each on 16 vCPUs (AMD EPYC).", "HSE06-D3(BJ) single point in our DFT code, with a search for lower electronic states (140 atoms): 42 s on one H100.", "ωB97M-V single point in our DFT code, with a search for lower electronic states, 2 runs (124 to 140 atoms): 102 to 112 s each on one H100.", "rev-vdW-DF2 single point of a molecule in our DFT code, with a search for lower electronic states (16 atoms): 18 s on 8 vCPUs (AMD EPYC).", "RPBE single point of a molecule in our DFT code, with a search for lower electronic states (16 atoms): 15 s on 8 vCPUs (AMD EPYC).", "HSE06-D3(BJ) single point of a molecule in our DFT code, with a search for lower electronic states (16 atoms): 27 s on 8 vCPUs (AMD EPYC).", "ωB97M-V single point of a molecule in our DFT code, with a search for lower electronic states (16 atoms): 60 s on 8 vCPUs (AMD EPYC).", "HSE06-D3(BJ) single point in our DFT code, with a search for lower electronic states (124 atoms): 36 s on one H200.", "rev-vdW-DF2 single points on 3 structures in our DFT code, with a search for lower electronic states (140 atoms): 534 s on 16 vCPUs (AMD EPYC).", "RPBE single points on 3 structures in our DFT code, with a search for lower electronic states (140 atoms): 596 s on 16 vCPUs (AMD EPYC).", "HSE06-D3(BJ) single points on 3 structures in our DFT code, with a search for lower electronic states (140 atoms): 115 s on one H100.", "ωB97M-V single points on 3 structures in our DFT code, with a search for lower electronic states (140 atoms): 355 s on one H100.", "r²SCAN+rVV10 force constants by finite differences in our DFT code, 4 runs (124 to 140 atoms): 2,150 to 4,808 s each on 16 vCPUs (AMD EPYC, Intel Xeon).", "r²SCAN+rVV10 force constants by finite differences in our DFT code (16 atoms): 74 s on 8 vCPUs (AMD EPYC)."]}